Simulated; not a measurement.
{"formula": "Hf3ZrO8", "space_group": "P1", "property": "core-level binding energy in X-ray photoemission", "of": {"line": "Hf 4f7/2"}, "method": {"name": "HSE06 without the valence electrons' spin–orbit coupling, with a core electron taken out of one atom in a supercell of 48 atoms, and the valence electrons relaxed (ΔSCF)", "program": "dft", "known_error": "In our tests without moments, this calculation in HSE06 put 15 measured lines of elements past Ti too low by 0.4 to 2.8 eV, so only differences between one element's crystals should be set against measurements."}, "notes": ["The hole leaves the supercell charged. The DFT code adds 0.53 eV for its periodic images, with the electrons' permittivity of 4.7 to 4.9 that it gives in r²SCAN.", "Counted from the valence band's top, an energy tells as much of that top as of the atom's charge, and a spectrum that is counted from the Fermi level would lie higher.", "The sites of Hf are numbered as the structure lists them, and a value without a site is the mean over its atoms.", "The energies are the calculation's own, with no measured line to set their scale. In the supercell, the DFT code's search for a lower state of the electrons was off. Satellites, vibrations and surfaces are left out.", "The remaining notes are on the crystal's structure and ground state.", "The gap in r²SCAN is typically 20 to 30% too narrow, by our tests."], "structure": {"cell": {"a": 5.041, "b": 5.069, "c": 5.256, "alpha": 90.09, "beta": 90.01, "gamma": 90.15}, "sites": [["Hf", "1a", 0, 0, 0], ["Hf", "1a", 0, 0.5007, 0.4353], ["Hf", "1a", 0.5346, 0.5004, 0.9356], ["Zr", "1a", 0.5329, 0.0008, 0.4989], ["O", "1a", 0.1954, 0.1417, 0.3358], ["O", "1a", 0.2008, 0.6429, 0.1035], ["O", "1a", 0.3369, 0.1406, 0.8374], ["O", "1a", 0.3373, 0.6371, 0.6027], ["O", "1a", 0.7301, 0.2514, 0.1981], ["O", "1a", 0.7312, 0.7498, 0.2353], ["O", "1a", 0.8069, 0.2504, 0.7001], ["O", "1a", 0.8076, 0.7491, 0.7367]], "relaxed_in": "r²SCAN", "starting_structure": "an ordered model of a disordered alloy, made by putting other elements into a structure from the Materials Project or the Crystallography Open Database and relaxing it with the learned potential PET-OMat"}, "values": {"binding_energy_from_the_valence_band_top_eV": 13.65, "binding_energy_from_the_valence_band_top_by_site_eV": {"Hf1": 13.65, "Hf2": 13.64, "Hf3": 13.64}, "counted_from": "the valence band's top"}, "ground_state": {"method": "r²SCAN", "program": "dft", "energy_above_hull_meV_per_atom": 20, "magnetic_order": "none"}, "notes_on_the_results": {"notes": ["The same calculation in plain r²SCAN gives a mean of 14.93 eV. Part of that difference is the core's own, and alike in all of the element's crystals."]}, "run_times": {"this_property": ["HSE06 single point (12 atoms, 32 k-points): 17 s on 16 vCPUs (AMD EPYC).", "r²SCAN DFPT permittivity and Born charges with their ground state (12 atoms, 90 k-points, further k-points of its own for the field's response): 11 s on 16 vCPUs (AMD EPYC).", "pydefect, image-charge correction: 2 s on 4 vCPUs (Intel Xeon).", "HSE06 ΔSCF core-level binding energy from a ground state and a spin-polarised core-hole run, 3 runs (48 atoms, 8 k-points): 21 to 23 min each on 16 vCPUs (AMD EPYC), summing to 67 min.", "r²SCAN single point (12 atoms, 32 k-points): 8 s on 4 vCPUs (AMD EPYC).", "r²SCAN ΔSCF core-level binding energy from a ground state and a spin-polarised core-hole run, 3 runs (48 atoms, 8 k-points): 65 to 81 s each on 16 vCPUs (AMD EPYC), summing to 3.7 min.", "Together these used 19 vCPU-hours."]}}